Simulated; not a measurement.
{"formula": "AuAsTe", "space_group": "Pca2_1", "property": "Seebeck coefficient against doping and temperature", "of": {"carriers": "electrons"}, "method": {"name": "Boltzmann equation at a constant relaxation time, on HSE06's bands with spin–orbit coupling, as our own script fitted them to its levels and r²SCAN's", "program": "The DFT code and BoltzTraP2 26.3.1", "known_error": "In our tests on 16 doped crystals with gaps under 1 eV in r²SCAN, it missed 66 measured coefficients by 20 μV/K in the median, and nine in ten by under 70. Our checks add no k-points between the lines that a note describes, so a value can occasionally be off by several times what they show, above all where many bands cross near an edge, as in a supercell."}, "notes": ["Each mass is that of one parabolic band with as many electrons and the same conductivity or Seebeck coefficient. Those are of the electrons alone, and count the undoped crystal's own among them.", "The values without an axis are for grains of all orientations side by side.", "While one sign of carrier conducts, the coefficient depends on how the relaxation time changes with energy, and not on its length. The second set of values has scattering in proportion to the density of states, which in doped crystals missed measurements by more, nearly always falling short, and sometimes had the wrong sign.", "Doping only moves the Fermi level in the static crystal's bands, which is crude at 10²¹ per cm³. Phonon drag and polarons are left out, and whether the crystal can be so doped or so heated isn't calculated.", "The remaining notes are on the crystal's structure and ground state.", "Without spin–orbit coupling, a narrow gap in r²SCAN+rVV10 of a compound of Sb, Te, Hg or Tl can be too wide as well as too narrow."], "caution": "Some of these results are doubtful; see the notes after them.", "values": {"net_doping_per_cm3": [1e+18, 1e+19, 1e+20, 1e+21], "seebeck_coefficient_microvolt_per_K": {"300 K": [-417, -225, -79, -44], "600 K": [-516, -324, -156, -80], "900 K": [-268, -390, -224, -110]}, "seebeck_coefficient_with_scattering_by_density_of_states_microvolt_per_K": {"300 K": [-368, -180, -48, 11], "600 K": [-456, -261, -86, 18], "900 K": [-382, -311, -128, 5]}, "seebeck_coefficient_by_axis_microvolt_per_K": {"a": {"300 K": [-417, -224, -73, -56], "600 K": [-509, -319, -152, -94], "900 K": [-151, -383, -228, -122]}, "b": {"300 K": [-413, -223, -87, -46], "600 K": [-524, -333, -167, -82], "900 K": [-320, -404, -236, -113]}, "c": {"300 K": [-420, -227, -77, -32], "600 K": [-513, -320, -149, -66], "900 K": [-313, -382, -212, -98]}}, "conductivity_over_relaxation_time_1e18_per_ohm_m_s": {"300 K": [0.11, 1.0, 8.9, 56], "600 K": [0.093, 0.92, 8.3, 53], "900 K": [0.19, 0.79, 7.2, 48]}, "conductivity_over_relaxation_time_by_axis_1e18_per_ohm_m_s": {"a": {"300 K": [0.086, 0.84, 6.9, 45], "600 K": [0.073, 0.71, 6.3, 43], "900 K": [0.17, 0.61, 5.5, 39]}, "b": {"300 K": [0.1, 0.96, 8.4, 63], "600 K": [0.088, 0.87, 8.2, 59], "900 K": [0.18, 0.79, 7.3, 54]}, "c": {"300 K": [0.14, 1.3, 11, 61], "600 K": [0.12, 1.2, 10, 57], "900 K": [0.22, 0.97, 8.7, 52]}}, "undoped_seebeck_coefficient_microvolt_per_K": {"600 K": -148, "900 K": -108}, "undoped_seebeck_coefficient_with_scattering_by_density_of_states_microvolt_per_K": {"600 K": -494, "900 K": -343}, "undoped_seebeck_coefficient_by_axis_microvolt_per_K": {"a": {"600 K": 25, "900 K": 40}, "b": {"600 K": -167, "900 K": -176}, "c": {"600 K": -275, "900 K": -176}}, "undoped_conductivity_over_relaxation_time_1e18_per_ohm_m_s": {"600 K": 0.0083, "900 K": 0.16}, "undoped_conductivity_over_relaxation_time_by_axis_1e18_per_ohm_m_s": {"a": {"600 K": 0.0077, "900 K": 0.15}, "b": {"600 K": 0.0078, "900 K": 0.15}, "c": {"600 K": 0.0094, "900 K": 0.18}}, "undoped_carriers_of_each_sign_per_cm3": {"600 K": 5.6e+16, "900 K": 1.3e+18}, "fermi_level_above_the_conduction_band_bottom_eV": {"300 K": [-0.06, 0.01, 0.12, 0.37], "600 K": [-0.18, -0.06, 0.1, 0.35], "900 K": [-0.29, -0.15, 0.05, 0.32]}, "conductivity_mass_in_electron_masses": {"300 K": [0.26, 0.27, 0.32, 0.5], "600 K": [0.3, 0.31, 0.34, 0.53], "900 K": [0.36, 0.36, 0.39, 0.58]}, "seebeck_mass_in_electron_masses": {"300 K": [0.55, 0.55, 0.59, 1.5], "600 K": [0.61, 0.62, 0.69, 1.4], "900 K": [0.76, 0.77, 0.85, 1.3]}, "highest_power_factor_over_relaxation_time_1e10_W_per_m_K2_s": {"300 K": 11, "600 K": 34, "900 K": 59}, "doping_at_that_power_factor_per_cm3": {"300 K": 1e+21, "600 K": 1e+21, "900 K": 1e+21}, "seebeck_coefficient_at_that_power_factor_microvolt_per_K": {"300 K": -44, "600 K": -80, "900 K": -112}, "with_a_coefficient_of_at_least_100_microvolt_per_K": {"highest_power_factor_over_relaxation_time_1e10_W_per_m_K2_s": {"300 K": 6.1, "600 K": 29}, "doping_at_that_power_factor_per_cm3": {"300 K": 3e+19, "600 K": 4e+20}, "seebeck_coefficient_at_that_power_factor_microvolt_per_K": {"300 K": -140, "600 K": -100}}, "gap_of_these_bands_eV": 0.72}, "structure": {"cell": {"a": 8.308, "b": 6.221, "c": 6.029}, "sites": [["Au", "4a", 0.0042, 0.2318, 0], ["As", "4a", 0.103, 0.1261, 0.3799], ["Te", "4a", 0.1007, 0.636, 0.0986]], "relaxed_in": "r²SCAN+rVV10", "starting_structure": "a calculated one from the Alexandria database"}, "ground_state": {"method": "r²SCAN+rVV10", "program": "dft", "energy_above_hull_meV_per_atom": 33, "magnetic_order": "none"}, "notes_on_the_results": {"notes": ["The bands are r²SCAN's, corrected by a fit to HSE06's own levels at 38 k-points. Near the edges the fit misses a point that is left out of it by about 5 meV, on average.", "The bands have a gap of 0.72 eV, against a gap of 0.51 eV in r²SCAN with spin–orbit coupling. HSE06 was made self-consistent on a thin k-mesh, which can widen a narrow gap by about 0.05 eV.", "Within 0.3 eV of their bottom, the conduction bands have minima at a point near k = (0, 0.43, 0.35) (4 valleys), at a point near k = (0, 0.5, 0.38) (2 valleys, 0.22 eV higher) and at a point near k = (0.48, 0.2, 0) (2 valleys, 0.25 eV higher). Here k is in the reciprocal axes of the conventional cell. Valleys with a barrier of under 15 meV between them count as one. Where two bands cross, the interpolation can make the crossing look like a valley.", "The sums count the calculated bands' states within 1.2 eV of the band edges, with BoltzTraP2's limit on the Fermi function's argument (fd._FD_XMAX) set to 60. For the second set, our script finds the mean squared velocity at each energy in bins of 0.005 meV, on up to eight randomly shifted k-meshes.", "BoltzTraP2 interpolated the bands from 1,448 k-points that symmetry leaves distinct, and misses further points near the edges by about 4 meV. The crystal's lattice planes lie up to 8.3 Å apart, so each k-point near a band edge was put on a line of 12 across the zone, at right angles to those planes. As a check, the sums were repeated with lines of half as many, and with a Fourier series that is smoother from one line to the next, each time with other random shifts. That changes the given tables of Seebeck coefficients and conductivities by 2% or less, with a coefficient's size taken as at least 86 μV/K and at most 500.", "The undoped crystal's own electrons and holes change the coefficient by 10 μV/K or more up to 10¹⁹ per cm³ at 900 K, and the second set's often at heavier doping and lower temperature too. Those values hang on the gap, and on giving electrons and holes the same relaxation time.", "The undoped values hang on the gap, and the coefficient above all on the assumption that electrons and holes have the same relaxation time. At 600 K they hold only for a perfect crystal, since a real one's defects can outnumber so few carriers. At 300 K so few carriers cross the gap that they aren't given.", "The highest power factor is sought among the dopings of 10¹⁷ to 10²¹ per cm³ that give the coefficient the carriers' own sign, and leave the Fermi level within 0.5 eV of the gap. At 300 and 600 K it is still rising at one of those limits. At 300 and 600 K its coefficient is under 100 μV/K in size, so the carriers' own conduction of heat would leave a poor thermoelectric."]}, "run_times": {"this_property": ["r²SCAN single point, 2 runs (12 atoms): 16 s (36 k-points) and 33 s (108 k-points) on 4 vCPUs (AMD EPYC).", "r²SCAN single point with band energies (12 atoms, 72 k-points, bands at 109 k-points): 27 s on 16 vCPUs (AMD EPYC).", "r²SCAN single point with band energies, 2 runs (12 atoms, 72 k-points): 42 s (bands at 47 k-points) and 49 s (bands at 30 k-points) on 4 vCPUs (AMD EPYC).", "r²SCAN+SOC single point with band energies, 12 runs (12 atoms, 72 k-points): from 13 s (bands at 8 k-points) to 1.9 min (bands at 64 k-points) on 16 vCPUs, summing to 12 min.", "Gaussian-process model of a hybrid's correction to the bands, 3 runs: 3 to 4 s each on 4 vCPUs (Intel Xeon), summing to 11 s.", "HSE06+SOC single point with band energies, 5 runs (12 atoms, 18 k-points, bands at 6 k-points, light settings): 2.1 to 3.2 min each on 32 vCPUs (Intel Xeon), summing to 14 min.", "r²SCAN+SOC single point with band energies, 13 runs (12 atoms, 72 k-points): from 1.7 min (bands at 73 k-points) to 6.3 min (bands at 74 k-points) on 16 vCPUs (Intel Xeon), summing to 39 min.", "BoltzTraP2, band interpolation and Boltzmann transport, 3 runs (12 atoms, 18 bands): from 27 s (1,448 irreducible k-points) to 48 s (1,206 irreducible k-points) on 4 vCPUs, summing to 1.9 min.", "BoltzTraP2, band interpolation and search for valleys (12 atoms, 18 bands, 495 irreducible k-points): 10 s on 4 vCPUs (AMD EPYC).", "Together these used 21 vCPU-hours."]}}